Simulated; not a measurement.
{"formula": "LaIr5", "space_group": "P6/mmm", "property": "Mössbauer parameters", "of": {"nucleus": "193Ir"}, "method": {"name": "r²SCAN", "program": "dft", "known_error": "These runs use's own PAW data, which differ from the ground state's."}, "notes": ["Spin–orbit coupling is left out, which can move the gradients at and beside Ir. In our tests it moved some heavy elements' by next to nothing, and Bi's in Bi₂Se₃ by over half.", "Where the asymmetry is near 1, the signs and Vzz's axis say little.", "The remaining notes are on the crystal's structure and ground state.", "A real form can lie above another if it is made at high pressure or temperature. DFT can also misrank two forms, as r²SCAN puts rutile above anatase, and hcp Co above bcc."], "caution": "The crystal's structure or ground state is in some doubt; see the notes after the results.", "values": {"sites": {"Ir1": {"isomer_shift_mm_per_s": 0.58, "quadrupole_splitting_mm_per_s": -2.99, "Vzz_1e21_V_per_m2": -19.4, "asymmetry": 0, "Vzz_axis": "along c"}, "Ir2": {"isomer_shift_mm_per_s": 0.97, "quadrupole_splitting_mm_per_s": 2.32, "Vzz_1e21_V_per_m2": 13.0, "asymmetry": 0.99}}, "mean_isomer_shift_mm_per_s": 0.81}, "structure": {"cell": {"a": 5.353, "c": 4.303}, "sites": [["La", "1a", 0, 0, 0], ["Ir", "2c", "1/3", "2/3", 0], ["Ir", "3g", 0.5, 0, 0.5]], "relaxed_in": "r²SCAN", "starting_structure": "a measured one from the Crystallography Open Database"}, "ground_state": {"method": "r²SCAN", "program": "dft", "energy_above_hull_meV_per_atom": 81, "magnetic_order": "none"}, "notes_on_the_results": {"notes": ["The parameters are for atoms at rest. Velocities are for the γ ray of 73 keV. The splitting has the sign of eQVzz, for the ground level's tabulated quadrupole moment Q of +751 mb (Stone, IAEA, INDC(NDS)-0833, 2021). A site's number counts its element's sites in the structure's order.", "At Ir2 the asymmetry is so near 1 that the quadrupole splitting and Vzz have no sign.", "By Löwdin's projections in the DFT code, Ir1's d orbitals hold 7.94 electrons, and dxy + dx²−y² − (dxz + dyz)/2 − dz² is +0.29, with z along the axis of Vzz; Ir2's d orbitals hold 7.88 electrons, and dxy + dx²−y² − (dxz + dyz)/2 − dz² is +0.21, with z along the axis of Vzz. These counts move charge from anions to cations, so they compare only between sites with like neighbours, and to about 0.03 electron. A positive imbalance makes Vzz more positive, but uneven p orbitals, which aren't counted, often outweigh it.", "The isomer shift is against Ir metal, from the density at the nucleus by a straight line that is fitted to the measured shifts of 7 sites. So few sites make the known error itself unsure, and five of them are complex ions, which we calculated in salts of our own choice.", "The remaining notes are on the crystal's structure and ground state.", "Another structure of this formula, one built by analogy with a form of LaCo₅, in space group Imma, lies 79 meV per atom below the crystal."]}, "run_times": {"this_property": ["r²SCAN single point with electric field gradients (6 atoms, 4,275 k-points): 55 s on 4 vCPUs (Intel Xeon).", "r²SCAN single point with electric field gradients on a coarser k-mesh as a check (6 atoms, 2,160 k-points): 70 s on 4 vCPUs (Intel Xeon).", "r²SCAN single point (6 atoms, 972 k-points): 11 s on 4 vCPUs (AMD EPYC).", "Together these used 9.1 vCPU-minutes."]}}